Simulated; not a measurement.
{"formula": "Ag3VO4", "space_group": "C2/c", "property": "each d shell's own U and V, and the gap and moments with them", "method": {"name": "linear response for U and V, starting from the crystal as relaxed in r²SCAN", "program": "dft", "settings": {"element": "V"}, "run_in": "PBEsol+U+V", "as_run": ["The DFT code calculated U and V by linear response in PBEsol, without spin and with no atom moved, and repeated that until they were self-consistent."], "by_quantity": ["band gap: PBEsol with its own U and V"], "in_general": "U, the repulsion within a d shell, and V, that with the ligands' p shells, come from their occupations' response to shifted levels, self-consistently in PBEsol, on the ground state's structure and magnetic order. A U belongs to its functional and orbitals, here the 2+ ions'. Gaps missed measured ones by 0.7 eV on average. A 3d oxide's valence top can be falsely O p, as in LiCoO₂. The DFT code calculates the states, their responses and each U and V. Our own scripts take means, gaps and orbitals' shares from its outputs, and the middle of any V that it gives only as a range.", "caveats": ["U and V are calculated, but the orbitals on which they act were chosen here partly for giving gaps nearer to some measured ones, perhaps including this crystal's."]}, "notes": ["The DFT code calculated U and V by linear response in PBEsol, without spin and with no atom moved, and repeated that until they were self-consistent."], "structure": {"cell": {"a": 10.083, "b": 4.986, "c": 10.202, "beta": 115.64}, "sites": [["Ag", "4a", 0, 0, 0], ["Ag", "8f", 0.2378, 0.4528, 0.0945], ["V", "4e", 0, 0.5358, 0.25], ["O", "8f", 0.0931, 0.3329, 0.3979], ["O", "8f", 0.1207, 0.2653, 0.7127]], "relaxed_in": "r²SCAN", "starting_structure": "a measured one from the Crystallography Open Database"}, "values": {"mean_U_by_linear_response_in_eV": 6.7, "mean_V_to_the_ligands_by_linear_response_in_eV": 1.49, "band_gap_by_PBEsol+U+V_in_eV": 0.8, "largest_moment_of_an_atom_by_PBEsol+U+V_in_μB": 0, "d_share_of_the_valence-band_top_by_PBEsol+U+V_in_%": 51}, "notes_on_the_results": {"notes": ["U: V 6.70 eV. V: V–O 1.55 eV at 1.72 Å and 1.43 eV at 1.73 Å.", "The d shell is full on Ag1 and Ag2, which get no U, since a full shell barely responds.", "Raising the d levels of one V atom drives electrons out of its shell at 0.499 per eV with the potential held, and at 0.127 once the other electrons have responded. U is roughly the difference of those two rates' reciprocals.", "Occupations of the natural d orbitals, out of 1: V, 3.13 electrons, 0.34 × 3, 0.27 × 2 of each spin.", "Band gap: U and V give 0.80 eV, the same U alone gives 0.80 eV, and plain PBEsol gives 0.81 eV.", "Within 0.3 eV of the k-mesh's band edges, the valence band is 50% Ag d and 45% O p, and the conduction band 22% Ag d, 17% O p and 59% other orbitals. Here d is counted on the 2+ ions' orbitals, and the other orbitals are all the rest, such as s bands and the other cations' empty shells."]}, "run_times": {"this_calculation": ["PBEsol+U+V self-consistent Hubbard parameters by DFPT with ground states and bands (16 atoms, 9 k-points, 3-point q-mesh): 4.0 min on 16 vCPUs (Intel Xeon)."]}}